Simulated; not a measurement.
{"formula": "HgBeSe2", "space_group": "I-42d", "property": "point defect", "of": {"defect": "interstitial Se"}, "method": {"name": "r²SCAN supercell at one k-point, searched from several starting structures in PBEsol, corrected for its size, and set against HSE06's band edges", "program": "VASP 6.6.1, with our DFT code for the band edges and the permittivity, and pydefect 0.10.1 for the correction"}, "notes": ["Charges from +4 to −2 were calculated, in a supercell of 48 atoms whose images lie 10.6 Å apart. There, at one mean-value k-point, away from Γ, VASP relaxed 23 defect structures with PBEsol, and then, with r²SCAN, the best at each charge that the defect held. A relaxation stops, often at its first step in the second functional, once it is predicted to gain under 4 meV more in the first or 8 meV in the second, and that gain is counted. One that runs out of steps may have up to 50 meV left. The size correction (after Kumagai and Oba) uses a static permittivity of 14.3 to 17.9 by axis.", "The remaining notes are on the crystal's structure and ground state.", "The gap in r²SCAN is typically 20 to 30% too narrow, by our tests."], "caution": "Some of these results are doubtful; see the notes after them.", "values": {"host_band_gap_eV": 1.86, "stable_charges": [2, 1, 0], "transition_levels": [{"charges": "+2/+1", "above_valence_band_eV": 0.41, "below_conduction_band_eV": 1.45}, {"charges": "+1/0", "above_valence_band_eV": 0.65, "below_conduction_band_eV": 1.2}], "formation_energy_with_fermi_level_at_valence_band_top_eV": {"+4": 1.94, "+3": 1.83, "+2": 1.23, "+1": 1.64, "0": 2.29, "-1": 4.76, "-2": 6.44}, "formation_energy_with_fermi_level_in_mid_gap_eV": 2.29, "growth_for_these_energies": {"favours_the_defect": "most", "chemical_potentials_from_elements_at_0_K_eV": {"Se": 0.0}, "in_equilibrium_with": ["the phases into which the crystal would decompose, in its place", "elemental Se"]}, "opposite_growth": {"chemical_potentials_from_elements_at_0_K_eV": {"Se": -0.52}, "in_equilibrium_with": ["the phases into which the crystal would decompose, in its place", "elemental Hg", "solid HgSe from the Materials Project"], "adds_to_formation_energy_eV": 0.52}, "unpaired_electrons": {"+2": 0, "+1": 1, "0": 0}, "capture_of_a_carrier": {"charge_before": 1, "captures": "electron", "zero_phonon_line_eV": 1.2, "relaxation_energy_eV": 0.48, "mean_phonon_energy_meV": 24, "huang_rhys_factor": null, "classical_barrier_to_nonradiative_capture_eV": 0.27, "emission_peak_if_radiative_eV": 0.72, "emission_width_at_300_K_eV": 0.38}}, "structure": {"cell": {"a": 5.743, "c": 10.849}, "sites": [["Hg", "4a", 0, 0, 0], ["Be", "4b", 0, 0, 0.5], ["Se", "8d", 0.3128, 0.25, 0.125]], "relaxed_in": "r²SCAN", "starting_structure": "a calculated one from the Alexandria database"}, "ground_state": {"method": "r²SCAN", "program": "our DFT code", "energy_above_hull_meV_per_atom": 30, "magnetic_order": "none"}, "notes_on_the_results": {"notes": ["Aligned by the mean electrostatic potential, HSE06's valence-band top lies 0.29 eV below r²SCAN's, and its conduction-band bottom 0.18 eV above r²SCAN's, whose gap is 1.38 eV with the supercell's settings. These values leave out spin–orbit coupling, which narrows the ground state's gap by 0.08 eV. Unless it is said below, a deep level stays put while those edges move, so its depth changes by that edge's shift.", "No negative state was found to be stable in the gap (though the crossing (0/−2) lies only 0.22 eV inside the conduction band).", "At a charge of 0, it has 2 Se at 2.48 to 2.61 Å and 1 Hg at 2.51 Å, and one Hg atom has moved 1.0 Å away from it. At a charge of +1, with one unpaired electron and 78% of the atoms' spin on three Se, it has 2 Se at 2.44 to 2.57 Å and 2 Hg at 2.57 to 2.96 Å, and one Hg atom has moved 1.0 Å away from it. At a charge of +2, it has 2 Se at 2.38 to 2.41 Å and 1 Hg at 2.63 Å, and one Hg atom has moved 1.5 Å away from it.", "At a charge of −2 it or the atoms near it can rearrange, but the best such structure that was found misses being stable by 0.44 eV where it comes nearest: it has 2 Be at 2.22 to 2.39 Å and 2 Hg at 2.46 to 2.70 Å, and one Se atom has moved 1.1 Å away from it.", "These energies put the crystal 30 meV per atom above its competing phases of other formulas, which is within the functional's error, so it is taken as level with them, which narrows the chemical potentials' range or fixes them.", "At a charge of +1 the defect can capture an electron from the conduction-band bottom, which frees 1.20 eV. The atoms then move, by 8.6 amu^½ Å in mass-weighted distance, and give 0.48 eV to phonons, so the emission peaks at 0.72 eV. Of that relaxation, 0.12 eV is the correction for the cell's size, mostly for the ions' polarisation beyond it. The motion and its forces are only those within the cell. By the forces that set off that motion, the phonons' mean energy is 24 meV, and so the Huang–Rhys factor is 20. That makes the band 0.25 eV wide at half its height in the cold, and 0.38 eV at 300 K. The two states' parabolas cross 0.27 eV up, which is the classical barrier to capture without light. Any error in HSE06's gap passes into these energies. Stiff modes rule the phonons' mean energy, and far softer ones the atoms' motion, so that Huang–Rhys factor can't be trusted. In our tests in GaN, this method's emission peaks were 0.15 to 0.9 eV too low.", "At a charge of +3, where it isn't stable, the last carriers may be the band's own, which only so small a cell holds near the defect. The size correction reaches 2.3 eV, so the energy at a charge of +4 is less sure. Each charge's spin was chosen at a k-point that splits degenerate levels, and in PBEsol unless another came close there, so a higher one may be the true one. Only its likeliest places were calculated, so a lower one may have been missed. Only the nearest neighbours are listed, so longer bonds may be left out."], "on_the_method": {"known_error": "This sort of defect wasn't checked systematically, but donors' levels deeper than 0.1 eV were 0.4 eV from measured ones on average, and anion vacancies' 0.6 eV; formation energies were 0.5 eV off for Schottky and Frenkel pairs, nearly all in halides, and a like calculation of neutral oxygen vacancies was 0.8 eV off."}}, "run_times": {"this_property": ["Our DFT code, r²SCAN single point (8 atoms, 75 k-points): 6 s on 4 vCPUs (AMD EPYC).", "Our DFT code, HSE06 single point with band energies (8 atoms, 75 k-points, bands at 1 k-point): 32 s on 16 vCPUs (AMD EPYC).", "Our DFT code, r²SCAN single point with band energies (8 atoms, 5×5×5 k-mesh, bands at 4 k-points): 8 s on 4 vCPUs (AMD EPYC).", "Our DFT code, r²SCAN DFPT Γ-point phonons, permittivity and Born charges with their ground state (8 atoms, 147 k-points, further k-points of its own for the field's response): 46 s on 16 vCPUs (AMD EPYC).", "pydefect, finite-size charge corrections, 25 runs: 2 to 3 s each on 4 vCPUs, summing to 54 s.", "Its runs, timed or not, include those on the perfect crystal, and any on an element, but not those behind its hull of competing phases."]}}